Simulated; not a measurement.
{"formula": "Sr2AlGeP", "space_group": "P2_1/m", "property": "relaxed structure and formation energy", "method": {"name": "r²SCAN+rVV10", "program": "dft", "known_error": "On compounds with a large volume per atom in our tests, it missed measured formation enthalpies by 0.06 eV per atom and volumes by 1.7% on average. Its competing phases and elements may have used any of our builds. Put on one zero, their energies agreed within 0.13 meV per atom in nine of ten, but about one magnetic run in fifty ended in another state."}, "notes": ["A learned potential took the relaxation's first steps, and DFT finished it. No distortion of lower symmetry was looked for, except any that an order of spins or orbitals brings, so the crystal may be unstable against one.", "The hull is built from a list of measured and predicted phases of these elements, in the same method. Most of those were relaxed by a learned potential and then loosely by DFT, which in a few left the potential's cell as it was.", "A label such as Sr1 counts that element's sites, in the structure's order.", "Our list of phases has no other structure of this formula, so none was compared."], "caution": "Some of these results are doubtful; see the notes after them.", "structure": {"cell": {"a": 7.521, "b": 4.246, "c": 9.296, "beta": 107.16}, "sites": [["Sr", "2e", 0.176, 0.25, 0.4004], ["Sr", "2e", 0.2295, 0.25, 0.9625], ["Al", "2e", 0.5078, 0.25, 0.7311], ["Ge", "2e", 0.6812, 0.25, 0.3031], ["P", "2e", 0.8235, 0.25, 0.8238]], "relaxed_in": "r²SCAN+rVV10", "before_relaxation": {"source": "a calculated one from the Alexandria database", "space_group": "P2_1/m", "cell": {"a": 7.567, "b": 4.283, "c": 9.361, "beta": 107.1}, "sites": [["Sr", "2e", 0.1786, 0.25, 0.3996], ["Sr", "2e", 0.2299, 0.25, 0.964], ["Al", "2e", 0.5082, 0.25, 0.7312], ["Ge", "2e", 0.6823, 0.25, 0.3041], ["P", "2e", 0.8244, 0.25, 0.8242]]}}, "values": {"formation_energy_eV_per_atom": -0.869, "energy_above_hull_meV_per_atom": 47, "cohesive_energy_eV_per_atom": 3.92, "band_gap_eV": 0.41, "gap_is_direct": false, "least_direct_gap_eV": 0.85, "density_g_per_cm3": 3.58, "volume_Å3_per_atom": 28.36, "magnetic_order": "none", "dimensions_of_bonding": 3, "is_polar": false, "nearest_neighbours_Å": {"Al–P": 2.27, "Al–Ge": 2.52, "Sr–P": 2.94}, "neighbours": {"Sr1": "2 P at 2.98 Å (91° apart), 1 Al at 3.34 Å and 3 Ge (2 at 3.39 and 1 at 3.56 Å) [1 more Ge at 4.16 Å]", "Sr2": "3 P (1 at 2.94 and 2 at 3.01 Å), 1 Al at 3.42 Å and 2 Ge at 3.47 Å [1 more Ge at 3.90 Å]", "Al": "1 P at 2.27 Å and 2 Ge at 2.52 Å", "Ge": "2 Al at 2.52 Å (115° apart) and 5 Sr (2 at 3.39, 2 at 3.47 and 1 at 3.56 Å) [1 more Sr at 3.90 Å]", "P": "1 Al at 2.27 Å and 5 Sr (1 at 2.94, 2 at 2.98 and 2 at 3.01 Å) [PAlSr₅ octahedron, angles 86 to 95°]"}, "lowest_mixture_of_other_formulas": [{"formula": "Sr3AlP3", "space_group": "Cmce", "share_of_atoms": 0.467, "formation_energy_eV_per_atom": -1.263, "structure_is_by_analogy": true}, {"formula": "SrAlGe", "space_group": "P6_3/mmc", "share_of_atoms": 0.4, "formation_energy_eV_per_atom": -0.57, "structure_is_by_analogy": true}, {"formula": "SrGe", "space_group": "Cmcm", "share_of_atoms": 0.133, "formation_energy_eV_per_atom": -0.741, "structure_is_from": "the Materials Project"}], "energy_above_that_mixture_meV_per_atom": 47}, "notes_on_the_results": {"notes": ["With a gap as narrow as this crystal's, r²SCAN+rVV10 can put the wrong valley lowest, as it does in Ge.", "Through its 2 P, Sr1 shares an edge with 1 Sr, and corners with 6 Sr (Sr–P–Sr 91 to 173°). Through its 3 P, Sr2 shares edges with 3 Sr, and corners with 6 Sr (Sr–P–Sr 90 to 173°). That count leaves out Al and Ge.", "The formation energy is relative to fcc Sr (ferromagnetic in r²SCAN+rVV10, unlike the real metal; the moments lower that metal by about 8 meV per Sr atom), fcc Al, diamond Ge and black P (measured enthalpies usually start from red P or else from white P, which lies higher).", "No moments survive from a start with parallel spins.", "The band gap is indirect, from Γ to a point near k = (0.32, 0.46, −0.22). The least direct gap lies at Γ. Here k is in the reciprocal axes of the conventional cell.", "In r²SCAN+rVV10, a gap as narrow as this crystal's is often half the real one, or less."]}, "run_times": {"relaxation_and_ground_state": ["The learned potential PET-MAD, first guess at the structure, which DFT may not use (10 atoms): 13 s on 4 vCPUs (AMD EPYC).", "r²SCAN+rVV10 single point (10 atoms, 36 k-points, spin-polarised): 20 s on 4 vCPUs (AMD EPYC).", "r²SCAN+rVV10 single point (10 atoms, 144 k-points): 8 s on 16 vCPUs (AMD EPYC).", "r²SCAN+rVV10 relaxation (10 atoms, 60 k-points, 6 steps): 10 s on 16 vCPUs (AMD EPYC).", "r²SCAN+rVV10 single point with band energies, 3 runs (10 atoms, 84 k-points): from 8 s to 9 s (both of those: bands at 30 k-points) on 16 vCPUs (AMD EPYC), summing to 26 s.", "r²SCAN+rVV10 single point with band energies (10 atoms, 84 k-points, bands at 15 k-points): 14 s on 4 vCPUs (AMD EPYC).", "Together these used 15 vCPU-minutes."]}}